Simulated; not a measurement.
{"formula": "Mg3NiGa3", "space_group": "C2/m", "property": "Bader charges", "method": {"name": "r²SCAN, with Bader's analysis of the density", "program": "our DFT code", "known_error": "In our tests on over 100 crystals, our DFT code's and VASP's mean charges of an element differed by 0.01 e in the median, and by about 0.3 e at most, in perchlorates, where our DFT code's match a calculation with all the electrons."}, "notes": ["Sites are numbered by element in the order of the structure's list, and are given only where an element's atoms differ by 0.05 e or more.", "A Bader charge is not an oxidation state: in a salt it's usually smaller, and in an alloy it also counts how the atoms share the space.", "Our own script averages the atoms' charges, and gives any maximum of the density on a bond between two like atoms of a non-metal or metalloid to those atoms.", "Electrons between the atoms, as in an electride, count as an atom's unless the density has a maximum there."], "structure": {"cell": {"a": 9.661, "b": 4.042, "c": 13.499, "beta": 108.68}, "sites": [["Mg", "4i", 0.0239, 0, 0.3846], ["Mg", "4i", 0.1029, 0, 0.9172], ["Mg", "4i", 0.2461, 0, 0.2394], ["Ni", "4i", 0.2606, 0, 0.6065], ["Ga", "4i", 0.353, 0, 0.4599], ["Ga", "4i", 0.3856, 0, 0.9215], ["Ga", "4i", 0.4654, 0, 0.7603]], "relaxed_in": "r²SCAN", "starting_structure": "a calculated one from the Alexandria database"}, "values": {"mean_charges_e": {"Mg": 1.55, "Ni": -1.14, "Ga": -1.17}, "charges_of_unlike_sites_e": {"Mg1": 1.58, "Mg2": 1.52, "Mg3": 1.54, "Ga1": -0.54, "Ga2": -1.48, "Ga3": -1.49}, "mean_basin_volumes_Å3": {"Mg": 7.0, "Ni": 20.3, "Ga": 27.9}}, "ground_state": {"method": "r²SCAN", "program": "our DFT code", "energy_above_hull_meV_per_atom": 33, "magnetic_order": "none"}, "run_times": {"this_property": ["Our DFT code, r²SCAN single point with Bader charges (14 atoms, 400 k-points): 25 s on 16 vCPUs (AMD EPYC)."]}}